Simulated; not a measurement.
{"formula": "C14H19NO", "space_group": "C2", "property": "orbital make-up of the electronic states", "method": {"name": "r²SCAN+rVV10, with Löwdin's projections of the states", "program": "our DFT code", "known_error": "In our tests on 61 crystals, our DFT code and VASP agreed within 0.05 eV on a centre and 1 point on a share nine times in ten, but another choice of orbitals often changes a share by 10 to 60% of itself, and typically moves a centre by 0.1 eV, or by 0.3 for an early metal's d and 0.7 for a metal's p."}, "notes": ["Our DFT code projects the states on free atoms' orbitals, made orthogonal by Löwdin's method, and our own script averages over energy, so counts and shares are approximate.", "A shell's centre is the mean energy of the middle 80% of its filled states, over all its element's atoms, and its marks are the means around their 10% and 90% points. Its count includes its share of the bonds, so a formally empty shell has one too.", "What a shell has below the lowest energy that is counted, as in the 2s bands of N, O and F, is left out, so its count can be short.", "Energies are from the valence-band top, and states are counted down to −12 eV. A shell may have gaps between its marks, so its centre is a mean and needn't be a level. Weight in a distant band can pull a mark far out, and the centre too.", "The shares of the highest filled and the lowest empty state are means over any states that are degenerate with them. Those within 0.3 eV can differ, since a flatter band nearby can outweigh that state.", "The rest of the states lies in shells that aren't named, such as most elements' outer s, or in no orbital, as between the atoms.", "The remaining notes are on the crystal's structure and ground state.", "In a crystal of molecules, the gap in r²SCAN+rVV10 was typically 35 to 45% narrower than by G₀W₀ in our tests."], "values": {"filled_shells": {"C 2p": {"electrons_per_atom": 2.9, "centre_eV": -4.4, "lower_mark_eV": -8.8, "upper_mark_eV": -1.2}, "H 1s": {"electrons_per_atom": 0.7, "centre_eV": -5.16, "lower_mark_eV": -9.3, "upper_mark_eV": -2.6}, "O 2p": {"electrons_per_atom": 4.7, "centre_eV": -2.5, "lower_mark_eV": -6.3, "upper_mark_eV": -0.4}, "N 2p": {"electrons_per_atom": 4.2, "centre_eV": -5.02, "lower_mark_eV": -9.4, "upper_mark_eV": -0.6}}, "shares_within_0.3_eV_of_the_valence_band_top_percent": {"C 2p": 81, "O 2p": 12, "N 2p": 3, "H 1s": 2, "the rest": 2}, "shares_within_0.3_eV_of_the_conduction_band_bottom_percent": {"C 2p": 87, "H 1s": 2, "N 2p": 1, "O 2p": 1, "the rest": 8}, "shares_of_the_highest_filled_state_percent": {"C 2p": 72, "O 2p": 17, "N 2p": 7, "H 1s": 2, "the rest": 2}, "shares_of_the_lowest_empty_state_percent": {"C 2p": 86, "H 1s": 2, "N 2p": 1, "O 2p": 1, "the rest": 9}}, "structure": {"cell": {"a": 6.824, "b": 9.505, "c": 18.213, "beta": 91.03}, "sites": [["C", "4c", 0.0357, 0, 0.2067], ["C", "4c", 0.0266, 0.4316, 0.1352], ["C", "4c", 0.0395, 0.1696, 0.3063], ["C", "4c", 0.1324, 0.0666, 0.2647], ["C", "4c", 0.138, 0.2418, 0.3687], ["C", "4c", 0.1547, 0.2023, 0.7125], ["C", "4c", 0.1443, 0.7607, 0.6291], ["C", "4c", 0.1579, 0.0329, 0.8128], ["C", "4c", 0.1569, 0.8358, 0.9062], ["C", "4c", 0.2332, 0.6536, 0.5793], ["C", "4c", 0.2507, 0.1354, 0.7707], ["C", "4c", 0.2404, 0.4691, 0.1197], ["C", "4c", 0.252, 0.0785, 0.9422], ["C", "4c", 0.244, 0.6857, 0.4997], ["H", "4c", 0.0173, 0.3563, 0.1803], ["H", "4c", 0.0604, 0.5239, 0.8512], ["H", "4c", 0.0409, 0.3833, 0.9136], ["H", "4c", 0.0087, 0.8577, 0.9247], ["H", "4c", 0.0505, 0.3205, 0.3962], ["H", "4c", 0.0638, 0.721, 0.6754], ["H", "4c", 0.115, 0.921, 0.1764], ["H", "4c", 0.0825, 0.8533, 0.6031], ["H", "4c", 0.1003, 0.1087, 0.9523], ["H", "4c", 0.0996, 0.6658, 0.2159], ["H", "4c", 0.1496, 0.7565, 0.8627], ["H", "4c", 0.1844, 0.5363, 0.0068], ["H", "4c", 0.1669, 0.6731, 0.0723], ["H", "4c", 0.2304, 0.2819, 0.681], ["H", "4c", 0.2188, 0.5433, 0.5933], ["H", "4c", 0.2385, 0.7906, 0.9526], ["H", "4c", 0.2447, 0.0881, 0.5988], ["H", "4c", 0.2429, 0.4729, 0.4769], ["H", "4c", 0.2172, 0.5367, 0.7225], ["O", "4c", 0.2473, 0.3079, 0.5242], ["N", "4c", 0.2443, 0.5729, 0.4558]], "relaxed_in": "r²SCAN+rVV10", "starting_structure": "a measured one from the Crystallography Open Database"}, "ground_state": {"method": "r²SCAN+rVV10", "program": "our DFT code", "energy_above_hull_meV_per_atom": 113, "magnetic_order": "none"}, "notes_on_the_results": {"notes": ["The remaining notes are on the crystal's structure and ground state.", "Its volume ends 7% smaller than in the measured structure from which it began. The calculation leaves out thermal and zero-point expansion."]}, "run_times": {"this_property": ["Our DFT code, r²SCAN+rVV10 single point with density of states (70 atoms, 75 k-points, 300-point k-mesh for the density of states): 4.4 min on 16 vCPUs (Intel Xeon)."]}}